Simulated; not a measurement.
{"formula": "CuAsO3", "space_group": "R-3", "property": "electronic permittivity and Born charges", "method": {"name": "HSE06 perturbation theory, with the ions held, on the structure from r²SCAN", "program": "dft", "known_error": "In our tests of HSE06 on 19 crystals without moments, the electronic permittivity was typically 2% from the measured one, and at worst 35% too low."}, "notes": ["HSE06, or a U, can also open a gap in a crystal that is really a metal, and an insulator's response then doesn't apply to it.", "The structure's stability wasn't tested in HSE06.", "The remaining notes are on the crystal's structure and ground state.", "r²SCAN binds monovalent Cu in oxides too weakly against divalent Cu and the metal, by about 0.1 eV for each Cu atom in our test against measurement. So it makes Cu₂O unstable against CuO and Cu, though the real one is stable.", "r²SCAN puts Cu's and Ag's filled d levels too high, so such a compound's gap is typically 0.8 to 1.5 eV too narrow, and can close."], "caution": "Some of these results are doubtful; see the notes after them.", "values": {"electronic_permittivity": null, "refractive_index": null, "principal_refractive_indices": null, "birefringence": null, "reflectance_below_the_gap": null, "electronic_polarisability_Å3_per_formula_unit": null, "electronic_permittivity_tensor": null, "born_charges_e": null}, "structure": {"cell": {"a": 4.955, "c": 14.847}, "sites": [["Cu", "6c", 0, 0, 0.1187], ["As", "6c", 0, 0, 0.3359], ["O", "18f", 0.0039, 0.3807, 0.93]], "relaxed_in": "r²SCAN", "starting_structure": "a calculated one from the Open Quantum Materials Database"}, "ground_state": {"method": "r²SCAN", "program": "dft", "energy_above_hull_meV_per_atom": 141, "magnetic_order": "none"}, "notes_on_the_results": {"notes": ["The numbers that follow are only as calculated, and are too unsure to count as results. The response to a field didn't converge with the k-points of our usual mesh, and no finer one was run.", "Electronic permittivity ε∞, with the ions held: 5.12 in the plane of a and b and 4.27 along c, with a mean of 4.84. Well below the gap and above the vibrations, the mean gives a refractive index of 2.200, and the birefringence is 0.197, with the lower index for a field along c.", "Born charges in e, as means over directions: Cu +1.21, As +4.33 (principal values +3.09, +4.95 and +4.95), O −1.85 (principal values −2.57, −1.74 and −1.22).", "The crystal has no gap in r²SCAN, and a separate run found one of 0.82 eV in HSE06.", "Where the gap without exact exchange is narrow or closed, as it is here, HSE06's electronic permittivity can be far off.", "The remaining notes are on the crystal's structure and ground state.", "Learned potentials relaxed some other structures of this formula and put them higher, and DFT didn't calculate them, so one may still be lower."]}, "run_times": {"this_property": ["HSE06 single point (10 atoms, 81 k-points): 10 s on 16 vCPUs (AMD EPYC).", "HSE06 DFPT permittivity and Born charges with their ground state (10 atoms, 81 k-points): 21 min on 16 vCPUs (AMD EPYC).", "Together these used 5.6 vCPU-hours."]}}